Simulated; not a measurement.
{"formula": "La5Mg4Al", "space_group": "P4/mmm", "property": "Bader charges", "method": {"name": "r²SCAN, with Bader's analysis of the density", "program": "our DFT code", "known_error": "In our tests on over 100 crystals, our DFT code's and VASP's mean charges of an element differed by 0.01 e in the median, and by about 0.3 e at most, in perchlorates, where our DFT code's match a calculation with all the electrons."}, "notes": ["Sites are numbered by element in the order of the structure's list, and are given only where an element's atoms differ by 0.05 e or more.", "A Bader charge is not an oxidation state: in a salt it's usually smaller, and in an alloy it also counts how the atoms share the space.", "Our own script averages the atoms' charges, and gives any maximum of the density on a bond between two like atoms of a non-metal or metalloid to those atoms.", "Electrons between the atoms, as in an electride, count as an atom's unless the density has a maximum there."], "caution": "The crystal's structure or ground state is in some doubt; see the notes after the results.", "structure": {"cell": {"a": 3.915, "c": 20.087}, "sites": [["La", "1a", 0, 0, 0], ["La", "2g", 0, 0, 0.2039], ["La", "2g", 0, 0, 0.4101], ["Mg", "2h", 0.5, 0.5, 0.1016], ["Mg", "2h", 0.5, 0.5, 0.3047], ["Al", "1d", 0.5, 0.5, 0.5]], "relaxed_in": "r²SCAN", "starting_structure": "a calculated one from the Alexandria database"}, "values": {"mean_charges_e": {"La": 0.75, "Mg": -0.58, "Al": -1.43}, "charges_of_unlike_sites_e": {"La1": 0.62, "La2": 0.64, "La3": 0.92, "Mg1": -0.62, "Mg2": -0.54}, "mean_basin_volumes_Å3": {"La": 31.2, "Mg": 29.6, "Al": 33.6}}, "ground_state": {"method": "r²SCAN", "program": "our DFT code", "energy_above_hull_meV_per_atom": 17, "magnetic_order": "ferromagnetic", "kind_of_order_is_decided_in_this_method": false}, "notes_on_the_results": {"notes": ["The remaining notes are on the crystal's structure and ground state.", "The magnetic order is undecided, since a rougher run with opposed spins, which are slight within the atomic spheres, ended near or below parallel spins and wasn't followed up. DFT often gives a metal weak moments that the real one lacks, so this one's may not be real."]}, "run_times": {"this_property": ["Our DFT code, r²SCAN single point with Bader charges (10 atoms, 324 k-points, spin-polarised): 29 s on 16 vCPUs (Intel Xeon)."]}}